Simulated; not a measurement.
{"formula": "C4H14Br4N2Pd", "space_group": "P2_1/c", "property": "orbital make-up of the electronic states", "method": {"name": "r²SCAN+rVV10, with Löwdin's projections of the states", "program": "our DFT code", "known_error": "In our tests on 61 crystals, our DFT code and VASP agreed within 0.05 eV on a centre and 1 point on a share nine times in ten, but another choice of orbitals often changes a share by 10 to 60% of itself, and typically moves a centre by 0.1 eV, or by 0.3 for an early metal's d and 0.7 for a metal's p."}, "notes": ["Our DFT code projects the states on free atoms' orbitals, made orthogonal by Löwdin's method, and our own script averages over energy, so counts and shares are approximate.", "A shell's centre is the mean energy of the middle 80% of its filled states, over all its element's atoms, and its marks are the means around their 10% and 90% points. Its count includes its share of the bonds, so a formally empty shell has one too.", "What a shell has below the lowest energy that is counted, as in the 2s bands of N, O and F, is left out, so its count can be short.", "Energies are from the valence-band top, and states are counted down to −12 eV. A shell may have gaps between its marks, so its centre is a mean and needn't be a level. Weight in a distant band can pull a mark far out, and the centre too.", "The shares of the highest filled and the lowest empty state are means over any states that are degenerate with them. Those within 0.3 eV can differ, since a flatter band nearby can outweigh that state.", "The rest of the states lies in shells that aren't named, such as most elements' outer s, or in no orbital, as between the atoms. Most metals' empty p shells aren't projected on, so their neighbours' counts and shares take in part of that weight.", "These states are calculated without spin–orbit coupling, which would split Br 4p.", "The remaining notes are on the crystal's structure and ground state.", "In our tests on compounds of Rh, Ir, Pd, Pt or Au with oxygen or a halogen, the gap in r²SCAN+rVV10 was typically 30 to 50% narrower than HSE06's, which may itself be too wide."], "structure": {"cell": {"a": 9.259, "b": 7.794, "c": 7.978, "beta": 103.17}, "sites": [["N", "4e", 0.2256, 0.0376, 0.5608], ["H", "4e", 0.1557, 0.0473, 0.6439], ["H", "4e", 0.1685, 0.5236, 0.9507], ["H", "4e", 0.2474, 0.1626, 0.5305], ["H", "4e", 0.3243, 0.6832, 0.1799], ["H", "4e", 0.4038, 0.6442, 0.9018], ["H", "4e", 0.4162, 0.4902, 0.2583], ["H", "4e", 0.4499, 0.1745, 0.417], ["Pd", "2a", 0, 0, 0], ["C", "4e", 0.3625, 0.56, 0.1424], ["C", "4e", 0.4647, 0.5833, 0.0208], ["Br", "4e", 0.0311, 0.7155, 0.7338], ["Br", "4e", 0.2728, 0.0373, 0.0553]], "relaxed_in": "r²SCAN+rVV10", "starting_structure": "a measured one from the Crystallography Open Database"}, "values": {"filled_shells": {"N 2p": {"electrons_per_atom": 3.7, "centre_eV": -8.69, "lower_mark_eV": -9.7, "upper_mark_eV": -5.4}, "H 1s": {"electrons_per_atom": 0.6, "centre_eV": -6.57, "lower_mark_eV": -9.9, "upper_mark_eV": -3.7}, "Pd 4d": {"electrons_per_atom": 8.9, "centre_eV": -1.86, "lower_mark_eV": -4.1, "upper_mark_eV": -0.5}, "C 2p": {"electrons_per_atom": 2.9, "centre_eV": -5.7, "lower_mark_eV": -9.1, "upper_mark_eV": -3.6}, "Br 4p": {"electrons_per_atom": 5.5, "centre_eV": -2.27, "lower_mark_eV": -4.1, "upper_mark_eV": -0.9}}, "shares_within_0.3_eV_of_the_valence_band_top_percent": {"Pd 4d": 59, "Br 4p": 33, "the rest": 7}, "shares_within_0.3_eV_of_the_conduction_band_bottom_percent": {"Br 4p": 52, "Pd 4d": 42, "the rest": 5}, "shares_of_the_highest_filled_state_percent": {"Pd 4d": 58, "Br 4p": 35, "the rest": 7}, "shares_of_the_lowest_empty_state_percent": {"Br 4p": 51, "Pd 4d": 42, "C 2p": 1, "H 1s": 1, "the rest": 6}}, "ground_state": {"method": "r²SCAN+rVV10", "program": "our DFT code", "energy_above_hull_meV_per_atom": 40, "magnetic_order": "none"}, "run_times": {"this_property": ["Our DFT code, r²SCAN+rVV10 single point with density of states (50 atoms, 48 k-points, 294-point k-mesh for the density of states): 54 s on 16 vCPUs (AMD EPYC)."]}}